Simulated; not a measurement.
{"formula": "La3InO6", "space_group": "Cmc2_1", "property": "second-order optical susceptibility", "method": {"name": "r²SCAN perturbation theory to third order, for the electrons at low frequency with the ions held", "program": "The DFT code, with our own scripts for the figures over directions", "known_error": "In our tests on 17 crystals with gaps over 1.5 eV in r²SCAN, a main entry was typically 15% from the one measured with infrared light and at worst 3 times it, in NaNO₂, and small entries were far rougher."}, "notes": ["The response has local fields but no excitons, and keeps r²SCAN's own gap, which is about 3.3 eV on its k-mesh, though a mesh can miss the band edges.", "d is half of χ⁽²⁾, in Voigt's notation with x, y and z along a, b and c. Symmetry, and Kleinman's at low frequency, gives the entries that aren't listed, and all change sign in the inverted crystal.", "A powder's d is Kurtz and Perry's root mean square over orientations, which ignores phase matching. The largest d is a size, without its sign.", "The remaining notes are on the crystal's structure and ground state.", "The gap in r²SCAN is typically 20 to 30% too narrow, by our tests."], "structure": {"cell": {"a": 9.466, "b": 11.902, "c": 5.842}, "sites": [["La", "4a", 0, 0.1034, 0], ["La", "8b", 0.1958, 0.3934, 0.0432], ["In", "4a", 0, 0.314, 0.5678], ["O", "4a", 0, 0.2823, 0.2256], ["O", "4a", 0, 0.4681, 0.734], ["O", "8b", 0.1594, 0.0135, 0.2732], ["O", "8b", 0.1595, 0.2365, 0.7569]], "relaxed_in": "r²SCAN", "starting_structure": "a calculated one from the Alexandria database"}, "values": {"powder_d_pm_per_V": 1.06, "largest_d_with_pump_and_harmonic_polarised_alike_pm_per_V": 2.3, "light_polarised_for_that_d": "along c", "d_pm_per_V": {"d33": -2.3, "d31": 1.06, "d32": 0.13}, "refractive_indices_for_light_polarised": {"along a": 2.024, "along b": 2.043, "along c": 2.085}, "miller_ratio_pm_per_V": 0.032}, "ground_state": {"method": "r²SCAN", "program": "dft", "energy_above_hull_meV_per_atom": 29, "magnetic_order": "none"}, "notes_on_the_results": {"notes": ["Miller's ratio is the powder's d over the cube of the mean linear susceptibility. The run bounds its own numerical error at 0.01 pm/V in an entry of d."]}, "run_times": {"this_property": ["r²SCAN DFPT Raman tensors and χ⁽²⁾ with their ground state (20 atoms, 12 k-points, 80-point k-mesh for the density and further k-points of its own for the field's response): 94 s on 16 vCPUs (AMD EPYC)."]}}